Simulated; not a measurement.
{"formula": "LiMnCl4", "space_group": "P-1", "property": "relaxed structure and formation energy", "method": {"name": "r²SCAN+U+rVV10 (U = 1.7 eV on Mn)", "program": "dft", "known_error": "On oxides and halides with a U in our tests, it missed measured formation enthalpies by 0.03 eV per atom and volumes by 2% on average. Its competing phases and elements may have used any of our builds. Put on one zero, their energies agreed within 0.13 meV per atom in nine of ten, but about one magnetic run in fifty ended in another state."}, "notes": ["The hull is built from a list of measured and predicted phases of these elements, in the same method. Most of those were relaxed by a learned potential and then loosely by DFT, which in a few left the potential's cell as it was.", "The energies of the metals with a U, and of O₂, F₂ and Cl₂, each have a shift that is fitted to measured formation enthalpies.", "A label such as Cl1 counts that element's sites, in the structure's order.", "The formation energy is relative to bcc Li, Mn's fitted energy and Cl₂'s fitted energy.", "Our list of phases has no other structure of this formula, so none was compared.", "Its gap is called direct or indirect in the zone of the magnetic cell, which is twice as large as the crystal's primitive cell and folds its bands.", "In our tests on five chlorides and bromides, the gap in r²SCAN with a U was up to 1.5 eV too narrow.", "r²SCAN+U+rVV10 can choose the wrong magnetic order, or give one to a crystal that really has none."], "caution": "Some of these results are doubtful; see the notes after them.", "structure": {"cell": {"a": 3.629, "b": 6.115, "c": 6.017, "alpha": 100.92, "beta": 102.27, "gamma": 92.24}, "sites": [["Li", "1a", 0, 0, 0], ["Mn", "1e", 0.5, 0.5, 0], ["Cl", "2i", 0.1462, 0.3829, 0.24], ["Cl", "2i", 0.408, 0.1495, 0.7713]], "relaxed_in": "r²SCAN+U+rVV10 (U = 1.7 eV on Mn)", "before_relaxation": {"source": "a calculated one from the Alexandria database", "space_group": "P-1", "cell": {"a": 3.697, "b": 6.211, "c": 6.698, "alpha": 103.21, "beta": 99.52, "gamma": 92.57}, "sites": [["Li", "1a", 0, 0, 0], ["Mn", "1e", 0.5, 0.5, 0], ["Cl", "2i", 0.1386, 0.3945, 0.2171], ["Cl", "2i", 0.4271, 0.1478, 0.7978]]}}, "values": {"formation_energy_eV_per_atom": -1.534, "energy_above_hull_meV_per_atom": 0, "band_gap_eV": 1.3, "gap_is_direct": false, "least_direct_gap_eV": 1.38, "density_g_per_cm3": 2.65, "volume_Å3_per_atom": 21.28, "magnetic_order": "antiferromagnetic", "kind_of_order_is_decided_in_this_method": true, "net_moment_μB_per_formula_unit": 0.0, "dimensions_of_bonding": 2, "is_polar": false, "nearest_neighbours_Å": {"Mn–Cl": 2.29, "Li–Cl": 2.48}, "neighbours": {"Li": "6 Cl (4 at 2.48 and 2 at 2.59 Å) [LiCl₆ octahedron, angles 82 to 98°]", "Mn": "6 Cl (2 at 2.29, 2 at 2.31 and 2 at 2.68 Å) [MnCl₆ octahedron, uneven bonds]", "Cl1": "2 Mn at 2.31 and 2.68 Å and 1 Li at 2.48 Å", "Cl2": "1 Mn at 2.29 Å and 2 Li at 2.48 and 2.59 Å"}, "shortest_distances_of_other_pairs_Å": {"Li–Mn": 3.49, "Li–Li": 3.63, "Mn–Mn": 3.63}, "lowest_mixture_of_other_formulas": [{"formula": "MnCl3", "space_group": "P-1", "share_of_atoms": 0.667, "formation_energy_eV_per_atom": -1.253, "structure_is_by_analogy": true}, {"formula": "LiCl", "space_group": "Fm-3m", "share_of_atoms": 0.333, "formation_energy_eV_per_atom": -2.07, "structure_is_from": "the Materials Project"}], "energy_above_that_mixture_meV_per_atom": -9}, "notes_on_the_results": {"notes": ["DFT reaches this structure both by itself and after a learned potential has taken the relaxation's first steps. No distortion of lower symmetry was looked for, except any that an order of spins or orbitals brings, so the crystal may be unstable against one.", "Through its 6 Cl, Li shares edges with 2 Li and 4 Mn. Through its 6 Cl, Mn shares edges with 4 Li and 2 Mn.", "The strongest bonds, judged by their lengths, form layers, and the shortest contact between those is Cl–Cl at 3.58 Å.", "Occupations of the d shells' natural orbitals, out of 1 for each spin, with U = 1.7 eV on Mn: Mn, majority 1.00 × 3, 0.99, 0.62 and minority 0.26, 0.13, 0.07, 0.06, 0.05.", "The electrons with a U may settle in several states, and this is the lowest that a search found in this cell."]}, "run_times": {"relaxation_and_ground_state": ["The learned potential PET-OMat, first guess at the structure, which DFT may not use (6 atoms): 19 s on 4 vCPUs (Intel Xeon).", "r²SCAN+U+rVV10 single point, 29 runs (spin-polarised): from 5 s to 37 s (both of those: 6 atoms, 72 k-points) on 4 vCPUs, summing to 6.3 min.", "r²SCAN+U+rVV10 single point (12 atoms, 64 k-points, spin-polarised, light settings): 7 s on 16 vCPUs (AMD EPYC).", "r²SCAN+U+rVV10 search for the lowest filling of the orbitals, 3 runs (spin-polarised, light settings): from 29 s (12 atoms, 12 k-points) to 31 s (6 atoms, 16 k-points) on 4 vCPUs, summing to 91 s.", "r²SCAN+U+rVV10 relaxation, 4 runs (6 atoms, spin-polarised): from 9 s (72 k-points, 2 steps) to 2.1 min (72 k-points, 10 steps) on 4 vCPUs, summing to 3.2 min.", "r²SCAN+U+rVV10 relaxation, 3 runs (spin-polarised): from 13 s (6 atoms, 300 k-points, 2 steps) to 16 s (12 atoms, 150 k-points, 2 steps) on 16 vCPUs, summing to 43 s.", "r²SCAN+U+rVV10 single point with band energies, 2 runs (12 atoms, 150 k-points, spin-polarised): 16 s (bands at 60 k-points) and 26 s (bands at 155 k-points) on 16 vCPUs (AMD EPYC).", "r²SCAN+U+rVV10 single point with band energies (12 atoms, 150 k-points, bands at 96 k-points, spin-polarised): 4 s on one H100 GPU.", "Together these used 70 vCPU-minutes and 4 s of an H100."]}}